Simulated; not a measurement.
{"conductor": "Mo (bcc)", "grain_boundary": "asymmetric 52.2° boundary (3 -4 0)/(2 -11 10) (Σ75)", "guest": "C", "series": ["One C atom in each repeat of the asymmetric 52.2° boundary (3 -4 0)/(2 -11 10) (Σ75) of Mo (bcc)"], "method_of_the_energies": "Plane-wave PAW DFT in our DFT code, at 0 K, without vibrations or spin–orbit coupling. The periodic cell has 296 atoms, and two boundaries about 16 Å apart, which an inversion makes alike. r²SCAN relaxed its atoms (to 0.015 eV/Å, on a coarser mesh, and without the program's test for saddles) and its third vector. The energies are single points on a mesh of 14 k-points in the whole zone, in a single layer along the normal, with a Gaussian smearing of 0.15 eV extrapolated to none, and with the search for lower electronic states on. Those in PBEsol and RPBE are on r²SCAN's structures, scaled evenly to each method's own bulk volume. The plane waves fade out smoothly around 540 eV in r²SCAN, 510 eV in PBEsol and 510 eV in RPBE. The segregation energy is the cost of moving the guest to the boundary from the perfect crystal, so a negative one favours the boundary. In the perfect crystal the guest has the lowest of 2 forms that r²SCAN relaxed, in holes that a learned potential proposed or in an atom's place. That cell is fixed, and has 144 sites and 64 k-points. Any of the host's atoms that are gained or lost count at the bulk's energy. The clean boundary has the same cutoffs and k-points.", "method_of_the_resistance": "Landauer transmission at zero bias between two semi-infinite perfect crystals, from plane-wave PAW DFT in our DFT code, in r²SCAN, PBEsol and LAK (the meta-GGA of Lebeda, Aschebrock and Kümmel), all on one structure. The junction's potential comes from a slab of 437 atoms, with about 15 Å or more of each crystal, k-points that span 38 Å or more, a Gaussian smearing of 0.1 eV and no search for lower electronic states. Each crystal's potential comes from a bulk run of its own. The plane waves fade out smoothly around 540 eV in r²SCAN, 510 eV in PBEsol and 570 eV in LAK. The conductance per area, G, is averaged over the electrons' energies at 300 K, with the atoms at rest, and is summed over 32 inequivalent k-points in r²SCAN, on a fixed mesh of 10×6. With G₁ and G₂ the perfect crystals' ballistic conductances, the specific resistance is 1/G − (1/G₁ + 1/G₂)/2, a formula that takes the arriving electrons' directions to be randomised. 1 fΩ m² is 10⁻¹⁵ Ω m². The junction is one boundary of the periodic cell, cut midway to the next on each side, and not relaxed again. The program's second, refined self-consistent run was left out.", "structure_found_by": "The clean boundary is the lowest that r²SCAN relaxed after a search on learned potentials. The learned potential PET-MAD relaxed one C atom in each of 250 of the boundary's holes, which gave 140 unlike sites that lie within 4 Å of its plane and beside a disturbed atom. This series takes that potential's three lowest, and others spread evenly over its ranks. This one was number 133 from the lowest, and r²SCAN relaxed it, with no annealing. The guests repeat with the cell.", "tests": "For three lone O and C atoms at such boundaries in Ru and Cu, finer meshes at the boundary changed the segregation energy by at most 0.025 eV (2.5%). A finer sum over k-points, with 15 Å of each crystal in place of 11, changed the added resistance by at most 3% of itself. Thicker grains weren't tested with a guest. Without one, grains about 1.7 times as thick changed the resistance by 7% in MoSi2, by 4% in Cu and by under 2% in seven other conductors. On 15 ordered grain boundaries in 11 conductors, 25 Å of each crystal in the slab changed the resistance by at most 0.5%. As a second code, SIESTA with TBtrans repeated 21 of our smaller general boundaries and faults in PBEsol, on the same structures and by the same formula. Of those, 9 had guests, and all were drawn at random. Our DFT code's whole resistance differed from SIESTA's by a median 0.9%, and by at most 19%.", "lab_check": "We found no usable measurement of what a known amount of an impurity adds to a boundary's resistance. On elemental metals' clean boundaries this method missed its lab check, as in earlier studies, since real polycrystals resisted up to several times as much. These energies haven't been compared with measurements.", "geometry": {"chosen": "At random, from the boundaries with unlike planes on the two sides that fit a small periodic cell, are turned by over 15° and lie over 10° from a symmetric one, leaving out those near Σ3 to Σ11. It stands for a general boundary, but isn't a draw from a real film's.", "lower grain": {"plane": "(3 -4 0)", "along_x": "[0 0 -1]"}, "upper grain": {"plane": "(2 -11 10)", "along_x": "[-1 -2 -2]"}, "disorientation_deg": 52.2, "that_smallest_equivalent_rotation's_axis_from_the_boundary's_normal_deg": 90, "sigma": 75, "largest_strain_of_either_grain_in_the_plane_percent": 0.0, "r²SCAN_lattice_constants_A": [3.151, 3.151, 3.151]}, "guests_per_nm2": 0.67, "segregation_energy_eV": {"r²SCAN": 0.01, "PBEsol": 0.02, "RPBE": 0.0}, "resistance": {"r²SCAN": {"specific_resistance_fOhm_m2": 0.965, "conductance_per_fOhm_m2": 0.5511, "perfect_crystal's_ballistic_conductance_per_fOhm_m2": {"lower grain": 1.19, "upper grain": 1.17}, "percent_of_channels_reflected": {"lower grain": 53.6, "upper grain": 52.8}, "percent_that_must_reflect_for_want_of_a_channel_at_the_same_wavevector_of_this_cell": {"lower grain": 6.0, "upper grain": 4.0}, "change_in_the_resistance_on_every_other_k_point_percent": 0.2}, "PBEsol": {"specific_resistance_fOhm_m2": 0.928, "conductance_per_fOhm_m2": 0.5713, "perfect_crystal's_ballistic_conductance_per_fOhm_m2": {"lower grain": 1.22, "upper grain": 1.21}, "percent_of_channels_reflected": {"lower grain": 53.4, "upper grain": 52.7}, "percent_that_must_reflect_for_want_of_a_channel_at_the_same_wavevector_of_this_cell": {"lower grain": 5.0, "upper grain": 4.0}, "change_in_the_resistance_on_every_other_k_point_percent": 0.8}, "LAK": {"specific_resistance_fOhm_m2": 1.02, "conductance_per_fOhm_m2": 0.527, "perfect_crystal's_ballistic_conductance_per_fOhm_m2": {"lower grain": 1.15, "upper grain": 1.13}, "percent_of_channels_reflected": {"lower grain": 54.0, "upper grain": 53.3}, "percent_that_must_reflect_for_want_of_a_channel_at_the_same_wavevector_of_this_cell": {"lower grain": 6.0, "upper grain": 4.0}, "change_in_the_resistance_on_every_other_k_point_percent": 0.2}}, "its_range_across_methods_as_percent_of_their_mean": 9.2, "resistivity_that_one_such_boundary_across_a_line_every_10_nm_would_add_uOhm_cm": {"r²SCAN": 9.65, "PBEsol": 9.28, "LAK": 10.2}, "the_clean_boundary": {"r²SCAN_energy_J_m2": 2.03, "specific_resistance_fOhm_m2": {"r²SCAN": 0.945, "PBEsol": 0.906, "LAK": 0.999}}, "added_resistance": {"fOhm_m2": {"r²SCAN": 0.021, "PBEsol": 0.022, "LAK": 0.019}, "as_percent_of_the_clean": {"r²SCAN": 2.2, "PBEsol": 2.4, "LAK": 1.9}, "agreement": "Every method has the resistance rise.", "fOhm_m2_on_every_other_k_point": {"r²SCAN": 0.026, "PBEsol": 0.029, "LAK": 0.023}}, "the_boundary": {"about": "In r²SCAN, against the perfect crystal with as many atoms. An atom is disturbed if its dozen or so nearest neighbours lie, as a root mean square, over 0.27 Å from their places on either side. Those counts, the distances and the holes are of the host's atoms alone. A guest's neighbours reach to 1.25 times its shortest bond to another element, allowing for the atoms' sizes.", "guests": [{"height_over_the_boundary's_plane_A": -2.4, "neighbours_A": [["Mo", 1.94], ["Mo", 1.97], ["Mo", 2.07], ["Mo", 2.08], ["Mo", 2.24], ["Mo", 2.27]], "Voronoi_volume_A3": 9.3, "Bader_charge_e": -1.54}], "the_guest_in_the_bulk": {"sort": "an added atom", "neighbours_A": [["Mo", 1.95], ["Mo", 1.95], ["Mo", 2.18], ["Mo", 2.18], ["Mo", 2.18], ["Mo", 2.18]], "Voronoi_volume_A3": 9.2, "Bader_charge_e": -1.56}, "farthest_that_a_host_atom_moved_A": 0.43, "with_the_guests": {"repeat's_area_A2": 148.9, "excess_volume_A3_per_A2": 0.27, "disturbed_atoms_per_nm2": 31.6, "thickness_of_their_layer_A": 5.3, "change_in_pairs_within_3.8_A_per_nm2": {"Mo–Mo": -9.4}, "shortest_distances_A": {"Mo–Mo": {"here": 2.4, "in_the_bulk": 2.73}}, "roomiest_hole's_distance_to_its_atoms_A": {"here": 2.24, "in_the_bulk": 1.76}}, "clean": {"repeat's_area_A2": 148.9, "excess_volume_A3_per_A2": 0.23, "disturbed_atoms_per_nm2": 31.6, "thickness_of_their_layer_A": 5.2, "change_in_pairs_within_3.8_A_per_nm2": {"Mo–Mo": -7.4}, "shortest_distances_A": {"Mo–Mo": {"here": 2.39, "in_the_bulk": 2.73}}, "roomiest_hole's_distance_to_its_atoms_A": {"here": 2.23, "in_the_bulk": 1.76}}}, "structure": {"repeat_in_the_plane_A": [[9.4523, 0.0, 0.0], [-3.1508, 15.7539, 0.0]], "lower_crystal": {"fills_the_heights_below_A": -0.158, "vectors_A": [[-3.1508, 0.0, 0.0], [0.0, -15.7539, 0.0], [1.5754, -2.2055, 0.3151]], "atoms_A": [["Mo", 4.726, 7.877, 0.0]]}, "atoms_between_A": [["Mo", 4.729, 7.878, -0.002], ["Mo", -1.575, 7.877, 0.0], ["Mo", 1.572, 7.876, 0.002], ["Mo", 3.176, 5.684, 0.3], ["Mo", 6.326, 5.671, 0.31], ["Mo", 0.025, 5.671, 0.314], ["Mo", 1.607, 3.475, 0.595], ["Mo", 4.759, 3.486, 0.598], ["Mo", 7.91, 3.464, 0.633], ["Mo", 3.17, 1.255, 0.897], ["Mo", 0.019, 1.255, 0.92], ["Mo", 6.316, 1.255, 0.921], ["Mo", -1.592, 14.796, 1.26], ["Mo", 1.554, 14.797, 1.276], ["Mo", 4.707, 14.815, 1.287], ["Mo", -0.038, 12.614, 1.594], ["Mo", 6.262, 12.616, 1.595], ["Mo", 3.107, 12.605, 1.607], ["Mo", -1.615, 10.4, 1.889], ["Mo", 4.69, 10.405, 1.91], ["Mo", 1.54, 10.397, 1.916], ["Mo", 0.004, 8.176, 2.21], ["Mo", 6.294, 8.178, 2.212], ["Mo", 3.155, 8.185, 2.222], ["Mo", 4.762, 6.004, 2.529], ["Mo", 1.609, 5.988, 2.529], ["Mo", 7.914, 5.97, 2.546], ["Mo", 3.205, 3.822, 2.786], ["Mo", 0.067, 3.796, 2.817], ["Mo", 6.342, 3.796, 2.82], ["Mo", 4.727, 1.571, 3.025], ["Mo", 1.629, 1.56, 3.028], ["Mo", 7.907, 1.547, 3.152], ["Mo", 6.28, 15.107, 3.492], ["Mo", 3.076, 15.097, 3.514], ["Mo", -0.029, 15.105, 3.521], ["Mo", -1.644, 12.928, 3.794], ["Mo", 4.654, 12.966, 3.816], ["Mo", 1.497, 12.97, 3.847], ["Mo", -0.071, 10.748, 4.066], ["Mo", 6.223, 10.745, 4.072], ["Mo", 3.078, 10.718, 4.101], ["Mo", -1.6, 8.475, 4.358], ["Mo", 1.609, 8.457, 4.413], ["Mo", 4.713, 8.498, 4.438], ["Mo", 3.232, 6.312, 4.786], ["Mo", 6.395, 6.269, 4.794], ["Mo", 0.073, 6.245, 4.822], ["Mo", 4.836, 4.184, 5.027], ["Mo", 1.729, 4.165, 5.035], ["Mo", 7.994, 4.043, 5.049], ["Mo", 3.28, 1.912, 5.168], ["C", 7.949, 1.806, 5.213], ["Mo", 0.466, 1.9, 5.227], ["Mo", 6.005, 1.812, 5.247], ["Mo", -1.65, 15.352, 5.731], ["Mo", 4.531, 15.393, 5.821], ["Mo", 6.117, 13.319, 6.092], ["Mo", 1.361, 15.363, 6.107], ["Mo", 2.928, 13.243, 6.116], ["Mo", -0.212, 13.232, 6.167], ["Mo", 1.412, 11.017, 6.217], ["Mo", 4.571, 11.114, 6.219], ["Mo", -1.772, 11.075, 6.225], ["Mo", -0.079, 8.793, 6.343], ["Mo", 6.277, 8.77, 6.483], ["Mo", 3.194, 8.762, 6.665], ["Mo", 4.957, 6.611, 7.151], ["Mo", -1.323, 6.616, 7.199], ["Mo", 3.464, 4.359, 7.247], ["Mo", 8.18, 1.953, 7.261], ["Mo", 1.802, 6.426, 7.263], ["Mo", 0.304, 4.193, 7.299], ["Mo", 2.061, 1.894, 7.327], ["Mo", 6.649, 4.481, 7.34], ["Mo", 5.118, 2.315, 7.479], ["Mo", 1.129, 8.857, 8.415], ["Mo", -1.559, 9.522, 8.448], ["Mo", 2.685, 11.103, 8.468], ["Mo", 5.262, 10.226, 8.473], ["Mo", 4.248, 13.285, 8.493], ["Mo", 6.83, 12.456, 8.518], ["Mo", 0.002, 11.736, 8.525], ["Mo", 1.543, 13.969, 8.605], ["Mo", -1.099, 14.737, 8.623], ["Mo", 5.719, 15.493, 8.73], ["Mo", 6.232, 0.365, 8.982], ["Mo", 3.535, 1.055, 9.263], ["Mo", 0.76, 1.99, 9.438], ["Mo", 7.6, 2.798, 9.507], ["Mo", 2.325, 4.18, 9.586], ["Mo", 4.97, 3.494, 9.642], ["Mo", -0.282, 4.991, 9.679], ["Mo", 3.966, 6.373, 9.728], ["Mo", 6.549, 5.694, 9.742], ["Mo", 1.419, 7.029, 10.14], ["Mo", -1.166, 7.792, 10.225], ["Mo", 5.662, 8.49, 10.257], ["Mo", 3.106, 9.28, 10.43], ["Mo", 0.476, 10.076, 10.609], ["Mo", -2.153, 10.783, 10.657], ["Mo", 4.685, 11.524, 10.695], ["Mo", 2.058, 12.279, 10.772], ["Mo", -0.599, 13.003, 10.825], ["Mo", 6.233, 13.741, 10.882], ["Mo", 3.605, 14.46, 10.987], ["Mo", 0.946, 15.148, 11.14], ["Mo", 1.435, 0.142, 11.261], ["Mo", 8.236, 0.876, 11.373], ["Mo", 5.607, 1.604, 11.506], ["Mo", 2.965, 2.342, 11.634], ["Mo", 0.33, 3.108, 11.745], ["Mo", 7.153, 3.844, 11.834], ["Mo", 4.515, 4.591, 11.921], ["Mo", 1.914, 5.297, 12.029], ["Mo", -0.716, 6.03, 12.159], ["Mo", 6.129, 6.765, 12.23], ["Mo", 3.536, 7.51, 12.352], ["Mo", 0.921, 8.248, 12.505], ["Mo", -1.703, 8.987, 12.595], ["Mo", 5.157, 9.723, 12.689], ["Mo", 2.56, 10.473, 12.794], ["Mo", -0.081, 11.224, 12.898], ["Mo", 6.739, 11.96, 12.978], ["Mo", 4.12, 12.686, 13.064], ["Mo", 1.484, 13.412, 13.164], ["Mo", -1.163, 14.149, 13.265], ["Mo", 5.653, 14.874, 13.364], ["Mo", 3.017, 15.599, 13.479], ["Mo", 3.531, 0.577, 13.595], ["Mo", 0.886, 1.307, 13.703], ["Mo", 7.704, 2.041, 13.814], ["Mo", 5.077, 2.778, 13.92], ["Mo", 2.453, 3.514, 14.027], ["Mo", -0.176, 4.252, 14.132], ["Mo", 6.648, 4.987, 14.24], ["Mo", 4.039, 5.725, 14.338], ["Mo", 1.427, 6.459, 14.456], ["Mo", -1.196, 7.197, 14.563], ["Mo", 5.643, 7.938, 14.666], ["Mo", 3.038, 8.68, 14.775], ["Mo", 0.418, 9.422, 14.883], ["Mo", 7.243, 10.161, 14.988], ["Mo", 4.628, 10.899, 15.088], ["Mo", 2.007, 11.635, 15.192], ["Mo", -0.626, 12.37, 15.292], ["Mo", 6.195, 13.102, 15.395], ["Mo", 3.563, 13.834, 15.494], ["Mo", 0.928, 14.562, 15.602], ["Mo", -1.71, 15.291, 15.709]], "upper_crystal": {"fills_the_heights_above_A": 15.762, "vectors_A": [[-9.4523, 0.0, 0.0], [3.1508, -15.7539, 0.0], [-2.6256, 0.7352, 0.105]], "atoms_A": [["Mo", 1.441, -0.463, 15.709]]}}, "run_times": ["relaxations of the guest in the boundary's holes, on the learned potential PET-MAD (296 atoms): 658 s on 32 vCPUs (AMD EPYC).", "r²SCAN relaxation of the boundary with its guest, in our DFT code (296 atoms): 38 s on one H200.", "r²SCAN single points of the grains' perfect crystals, in our DFT code, 2 runs (1 atoms): 7 to 11 s each on one H200.", "r²SCAN relaxation of the clean boundary, in our DFT code (294 atoms): 13 s on one H200.", "relaxations of the guest in the perfect crystal's holes, on the learned potential PET-MAD (145 atoms): 44 s on 32 vCPUs (AMD EPYC).", "r²SCAN relaxation of the guest in the perfect crystal, in our DFT code, 2 runs (144 to 145 atoms): 14 to 24 s each on one H200.", "r²SCAN single point of the perfect supercell, in our DFT code, 2 runs (144 atoms): 8 to 79 s each on one H200.", "r²SCAN single point of the guest in the perfect crystal, in our DFT code (145 atoms): 89 s on one H200.", "PBEsol relaxation of the bulk, in our DFT code (1 atoms): 7 s on 16 vCPUs (AMD EPYC).", "PBEsol single point of the guest in the perfect crystal, in our DFT code (145 atoms): 55 s on one H200.", "PBEsol single point of the perfect supercell, in our DFT code (144 atoms): 38 s on one H200.", "RPBE relaxation of the bulk, in our DFT code (1 atoms): 9 s on 16 vCPUs (AMD EPYC).", "RPBE single point of the guest in the perfect crystal, in our DFT code (145 atoms): 60 s on one H100.", "RPBE single point of the perfect supercell, in our DFT code (144 atoms): 38 s on one H200.", "r²SCAN single point of the bicrystal with its guests, in our DFT code (296 atoms): 163 s on one H200.", "PBEsol single point of the bicrystal with its guests, in our DFT code (296 atoms): 118 s on one H200.", "PBEsol single points of the grains' perfect crystals, in our DFT code (1 atoms): 12 s on one H200.", "RPBE single point of the bicrystal with its guests, in our DFT code (296 atoms): 92 s on one H200.", "RPBE single points of the grains' perfect crystals, in our DFT code (1 atoms): 12 s on one H200.", "r²SCAN single point of the bicrystal, in our DFT code (294 atoms): 154 s on one H200.", "PBEsol single point of the bicrystal, in our DFT code (294 atoms): 83 s on one H200.", "RPBE single point of the bicrystal, in our DFT code (294 atoms): 97 s on one H100.", "r²SCAN transmission in our DFT code, 2 runs (436 to 437 atoms): 517 to 521 s each on one H200.", "PBEsol transmission in our DFT code, 2 runs (436 to 437 atoms): 451 to 481 s each on one H200.", "LAK transmission in our DFT code, 2 runs (436 to 437 atoms): 576 to 591 s each on one H200.", "r²SCAN relaxation of the boundary with its guests taken out again, in our DFT code (294 atoms): 25 s on one H200."]}